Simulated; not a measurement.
{"material": "amorphous Ca₀.₈Al₀.₂O₁.₁ on GaN", "family": "amorphous insulators on GaN and silicon carbide", "design": {"channel": "GaN", "host": "Ca", "guest": "Al", "share": 0.2, "nitrogen": 0}, "what": "band alignment of amorphous Ca₀.₈Al₀.₂O₁.₁ on GaN(0001)", "method": "The line-up is the mean of 10 stacks in r²SCAN, and the insulator's edges are the median of 6 vibrating cells in dielectric-dependent PBE0. All were quenched with the learned potential PET-MAD. The channel's edges are HSE06's, with spin–orbit coupling. The code is our DFT code, but for the channel's lattice and spin–orbit shift and the permittivity, which are VASP's. The interfaces are abrupt, with no interlayer. A stack has a gap if r²SCAN gives it over 0.3 eV at its one k-point. The others are averaged in, and the barriers are unsound if they are the majority. The optical permittivity is from r²SCAN in VASP.", "check_against_measurements": {"summary": "Barriers for holes were compared with 18 photoemission values from three groups, mostly of simple oxides on GaN. A change of insulator within one group's values was 0.63 eV off, against 1.03 eV for predicting no change, but among the metal oxides alone it was hardly better than predicting no change. Barriers for electrons failed the same check (1.6 eV off, no better than no change), and oxynitrides, the interface's own dipole and the other properties are unchecked.", "properties": {"barrier for holes": {"bar": "missed, with an error in a change of 0.63 eV, where 0.5 was allowed and predicting no change gives 1.03", "least_change_taken_as_resolved": "0.65 eV"}}, "failed": {"barrier for electrons": "an error in a change of 1.63 eV, against a bar of 0.50 and 1.60 for predicting no change"}}, "known_limit": "Against 12 measured cases on GaN and SiC, ten of this method's conduction edges were within about 0.8 eV, as often high as low. MgO's was about 3 eV too low, and that of an oxide of Al and Ti 1.5 eV too high. So a change in the barrier for electrons between insulators was no better than predicting none.", "caveats": ["By our own rule, a cell is partly crystallised if its cations' strongest Bragg peak is over half a perfect crystal's. Glassy ones have 0.15 to 0.4 of it, and some lie between.", "The hybrid's gaps of these glasses can miss those of real films by about 2 eV either way. Silica's is 9.9 eV against a measured 8.9 (Afanas'ev and Stesmans, 2000), and MgO's barriers on GaN are 2.3 eV for holes and 0.1 for electrons, against a measured 1.2 and 2.8 (Supardan and colleagues, 2019)."], "percent_of_stacks_with_a_gap": 100.0, "channel_gap_ev": 3.154, "values": {"electron_barrier_ev": 1.402, "hole_barrier_ev": 0.921, "insulator_gap_ev": 5.477}, "standard_errors_of_sampling": {"electron_barrier_ev": 0.186, "hole_barrier_ev": 0.161, "insulator_gap_ev": 0.069}, "partly_crystallised_but_counted_with_the_rest": {"stacks": "0 of 10", "cells_of_the_glass": "0 of 6"}, "definitions": "The barrier for holes is the channel's valence edge less the insulator's, and that for electrons is the insulator's conduction edge less the channel's. By our own rule, the glass's valence edge passes over one filled level for every 20 anions, which in oxides usually puts it 0.2 to 0.7 eV under the highest, and with nitrogen can put it further. Its conduction edge passes over up to as many empty levels that are spread over fewer than ten atoms.", "run_times": ["r²SCAN and HSE06 on the channel's crystal in our DFT code (4 atoms): 11 s on 16 vCPUs (Intel Xeon).", "melt, quench and vibrations of the glass with PET-MAD, 6 runs (105 atoms): 868 to 1,106 s each on 4 vCPUs (Intel Xeon).", "r²SCAN relaxation of the glass in our DFT code, 6 runs (105 atoms): 165 to 1,285 s each on 16 vCPUs (AMD EPYC, Intel Xeon).", "levels of the glass in our DFT code, once with HSE06 and twice with dielectric-dependent PBE0, 6 runs (105 atoms): 222 to 807 s each on 16 vCPUs (AMD EPYC, Intel Xeon).", "melt and quench of the insulator on the channel with PET-MAD, 10 runs (303 atoms): 1,253 to 3,545 s each on 16 vCPUs (AMD EPYC).", "r²SCAN relaxation of the stack in our DFT code, 10 runs (393 atoms): 460 to 1,473 s each on 16 vCPUs (AMD EPYC, Intel Xeon)."]}